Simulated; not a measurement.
{"series": "dissociative adsorption, as the crystal changes (reaction: H₂O(g) → OH* + H*; face: (111)A-2×2; cover of the other sites: none; site: two bonded surface atoms)", "what_changes": "the crystal", "about": "These values are gathered from the members' own records, and the series may have further members that aren't given here. A pair of members is compared in the methods that have both. The methods disagree on it if two put it in opposite orders, each by more than any stated margin, and it's otherwise too close to tell if one is within that margin. Signs are counted likewise. A percentage is null where the mean size is within the margin. Agreement between methods doesn't show that they're right.", "quantities": [{"quantity": "the barrier from the lowest earlier minimum on the surface to the saddle, in eV", "methods_and_checks": ["Plane-wave PAW DFT on slabs in the DFT code, with no zero-point terms. A learned potential proposed the structures, r²SCAN+rVV10 converged them, and any other method is a single point on those. This sort of step missed our check against measurements. Against 3 measured activation energies of hydrides' and HCl's sticking on Si(001) and Ge(001), with zero-point terms added and the lowest of our mechanisms for each, r²SCAN+rVV10 was off by 0.33 eV on average (98% of their mean size), and too low in each. On the same structures the error was 0.26 eV (77%) in HSE06-D3(BJ), 0.21 eV (62%) in rev-vdW-DF2, 0.19 eV (57%) in RPBE. An apparent activation energy of sticking is only a rough measure of the saddle's energy from the gas. RPBE has no dispersion term, so can put a state that dispersion binds, as it does a large adsorbed molecule, far too high. The methods' agreement is therefore also counted without it."], "members": [{"member": "GaAs, at two bonded surface atoms (bare Ga and bare As)", "r²SCAN+rVV10": 1.25, "HSE06-D3(BJ)": 1.36, "rev-vdW-DF2": 1.23, "RPBE": 1.29, "ωB97M-V": 1.45}, {"member": "InP, at two bonded surface atoms (bare In and bare P)", "r²SCAN+rVV10": 1.1, "HSE06-D3(BJ)": 1.21, "rev-vdW-DF2": 1.06, "RPBE": 1.09, "ωB97M-V": 1.3}], "agreement": {"margin": 0.03, "all methods but RPBE": {"on_each_member's_sign": {"agree": 2, "disagree": 0}, "on_each_pair's_order": {"agree": 1, "disagree": 0}}, "all methods": {"on_each_member's_sign": {"agree": 2, "disagree": 0}, "on_each_pair's_order": {"agree": 1, "disagree": 0}}, "HSE06-D3(BJ) against r²SCAN+rVV10": {"on_each_member's_sign": {"agree": 2, "disagree": 0}, "on_each_pair's_order": {"agree": 1, "disagree": 0}, "mean_difference": 0.11, "mean_absolute_difference_as_percent_of_the_mean_size": 9.4, "mean_absolute_difference_in_changes_between_members_as_percent_of_their_mean_size": 0.0}, "rev-vdW-DF2 against r²SCAN+rVV10": {"on_each_member's_sign": {"agree": 2, "disagree": 0}, "on_each_pair's_order": {"agree": 1, "disagree": 0}, "mean_difference": -0.03, "mean_absolute_difference_as_percent_of_the_mean_size": 2.6, "mean_absolute_difference_in_changes_between_members_as_percent_of_their_mean_size": 13.3}, "ωB97M-V against r²SCAN+rVV10": {"on_each_member's_sign": {"agree": 2, "disagree": 0}, "on_each_pair's_order": {"agree": 1, "disagree": 0}, "mean_difference": 0.2, "mean_absolute_difference_as_percent_of_the_mean_size": 17.0, "mean_absolute_difference_in_changes_between_members_as_percent_of_their_mean_size": 0.0}, "RPBE against r²SCAN+rVV10": {"on_each_member's_sign": {"agree": 2, "disagree": 0}, "on_each_pair's_order": {"agree": 1, "disagree": 0}, "mean_difference": 0.015, "mean_absolute_difference_as_percent_of_the_mean_size": 2.1, "mean_absolute_difference_in_changes_between_members_as_percent_of_their_mean_size": 33.3}}}, {"quantity": "the largest rise on the whole way from the reactants to the products, any desorption included, in eV", "methods_and_checks": ["Plane-wave PAW DFT on slabs in the DFT code, with no zero-point terms. A learned potential proposed the structures, r²SCAN+rVV10 converged them, and any other method is a single point on those. This sort of step missed our check against measurements. Against 3 measured activation energies of hydrides' and HCl's sticking on Si(001) and Ge(001), with zero-point terms added and the lowest of our mechanisms for each, r²SCAN+rVV10 was off by 0.33 eV on average (98% of their mean size), and too low in each. On the same structures the error was 0.26 eV (77%) in HSE06-D3(BJ), 0.21 eV (62%) in rev-vdW-DF2, 0.19 eV (57%) in RPBE. An apparent activation energy of sticking is only a rough measure of the saddle's energy from the gas. RPBE has no dispersion term, so can put a state that dispersion binds, as it does a large adsorbed molecule, far too high. The methods' agreement is therefore also counted without it."], "members": [{"member": "GaAs, at two bonded surface atoms (bare Ga and bare As)", "r²SCAN+rVV10": 1.25, "HSE06-D3(BJ)": 1.36, "rev-vdW-DF2": 1.23, "RPBE": 1.29, "ωB97M-V": 1.45}, {"member": "InP, at two bonded surface atoms (bare In and bare P)", "r²SCAN+rVV10": 1.1, "HSE06-D3(BJ)": 1.21, "rev-vdW-DF2": 1.06, "RPBE": 1.09, "ωB97M-V": 1.3}], "agreement": {"margin": 0.03, "all methods but RPBE": {"on_each_member's_sign": {"agree": 2, "disagree": 0}, "on_each_pair's_order": {"agree": 1, "disagree": 0}}, "all methods": {"on_each_member's_sign": {"agree": 2, "disagree": 0}, "on_each_pair's_order": {"agree": 1, "disagree": 0}}, "HSE06-D3(BJ) against r²SCAN+rVV10": {"on_each_member's_sign": {"agree": 2, "disagree": 0}, "on_each_pair's_order": {"agree": 1, "disagree": 0}, "mean_difference": 0.11, "mean_absolute_difference_as_percent_of_the_mean_size": 9.4, "mean_absolute_difference_in_changes_between_members_as_percent_of_their_mean_size": 0.0}, "rev-vdW-DF2 against r²SCAN+rVV10": {"on_each_member's_sign": {"agree": 2, "disagree": 0}, "on_each_pair's_order": {"agree": 1, "disagree": 0}, "mean_difference": -0.03, "mean_absolute_difference_as_percent_of_the_mean_size": 2.6, "mean_absolute_difference_in_changes_between_members_as_percent_of_their_mean_size": 13.3}, "ωB97M-V against r²SCAN+rVV10": {"on_each_member's_sign": {"agree": 2, "disagree": 0}, "on_each_pair's_order": {"agree": 1, "disagree": 0}, "mean_difference": 0.2, "mean_absolute_difference_as_percent_of_the_mean_size": 17.0, "mean_absolute_difference_in_changes_between_members_as_percent_of_their_mean_size": 0.0}, "RPBE against r²SCAN+rVV10": {"on_each_member's_sign": {"agree": 2, "disagree": 0}, "on_each_pair's_order": {"agree": 1, "disagree": 0}, "mean_difference": 0.015, "mean_absolute_difference_as_percent_of_the_mean_size": 2.1, "mean_absolute_difference_in_changes_between_members_as_percent_of_their_mean_size": 33.3}}}, {"quantity": "the saddle's energy from the gas, in eV", "methods_and_checks": ["Plane-wave PAW DFT on slabs in the DFT code, with no zero-point terms. A learned potential proposed the structures, r²SCAN+rVV10 converged them, and any other method is a single point on those. This sort of step missed our check against measurements. Against 3 measured activation energies of hydrides' and HCl's sticking on Si(001) and Ge(001), with zero-point terms added and the lowest of our mechanisms for each, r²SCAN+rVV10 was off by 0.33 eV on average (98% of their mean size), and too low in each. On the same structures the error was 0.26 eV (77%) in HSE06-D3(BJ), 0.21 eV (62%) in rev-vdW-DF2, 0.19 eV (57%) in RPBE. An apparent activation energy of sticking is only a rough measure of the saddle's energy from the gas. RPBE has no dispersion term, so can put a state that dispersion binds, as it does a large adsorbed molecule, far too high. The methods' agreement is therefore also counted without it."], "members": [{"member": "GaAs, at two bonded surface atoms (bare Ga and bare As)", "r²SCAN+rVV10": 0.72, "HSE06-D3(BJ)": 0.89, "rev-vdW-DF2": 0.85, "RPBE": 1.2, "ωB97M-V": 0.94}, {"member": "InP, at two bonded surface atoms (bare In and bare P)", "r²SCAN+rVV10": 0.54, "HSE06-D3(BJ)": 0.72, "rev-vdW-DF2": 0.63, "RPBE": 0.93, "ωB97M-V": 0.77}], "agreement": {"margin": 0.03, "all methods but RPBE": {"on_each_member's_sign": {"agree": 2, "disagree": 0}, "on_each_pair's_order": {"agree": 1, "disagree": 0}}, "all methods": {"on_each_member's_sign": {"agree": 2, "disagree": 0}, "on_each_pair's_order": {"agree": 1, "disagree": 0}}, "HSE06-D3(BJ) against r²SCAN+rVV10": {"on_each_member's_sign": {"agree": 2, "disagree": 0}, "on_each_pair's_order": {"agree": 1, "disagree": 0}, "mean_difference": 0.175, "mean_absolute_difference_as_percent_of_the_mean_size": 27.8, "mean_absolute_difference_in_changes_between_members_as_percent_of_their_mean_size": 5.6}, "rev-vdW-DF2 against r²SCAN+rVV10": {"on_each_member's_sign": {"agree": 2, "disagree": 0}, "on_each_pair's_order": {"agree": 1, "disagree": 0}, "mean_difference": 0.11, "mean_absolute_difference_as_percent_of_the_mean_size": 17.5, "mean_absolute_difference_in_changes_between_members_as_percent_of_their_mean_size": 22.2}, "ωB97M-V against r²SCAN+rVV10": {"on_each_member's_sign": {"agree": 2, "disagree": 0}, "on_each_pair's_order": {"agree": 1, "disagree": 0}, "mean_difference": 0.225, "mean_absolute_difference_as_percent_of_the_mean_size": 35.7, "mean_absolute_difference_in_changes_between_members_as_percent_of_their_mean_size": 5.6}, "RPBE against r²SCAN+rVV10": {"on_each_member's_sign": {"agree": 2, "disagree": 0}, "on_each_pair's_order": {"agree": 1, "disagree": 0}, "mean_difference": 0.435, "mean_absolute_difference_as_percent_of_the_mean_size": 69.0, "mean_absolute_difference_in_changes_between_members_as_percent_of_their_mean_size": 50.0}}}, {"quantity": "the adsorption energy, in eV", "methods_and_checks": ["Plane-wave PAW DFT on slabs in the DFT code, with no zero-point terms. A learned potential proposed the structures, r²SCAN+rVV10 converged them, and any other method is a single point on those. This sort of step missed our check against measurements. Against 3 measured activation energies of hydrides' and HCl's sticking on Si(001) and Ge(001), with zero-point terms added and the lowest of our mechanisms for each, r²SCAN+rVV10 was off by 0.33 eV on average (98% of their mean size), and too low in each. On the same structures the error was 0.26 eV (77%) in HSE06-D3(BJ), 0.21 eV (62%) in rev-vdW-DF2, 0.19 eV (57%) in RPBE. An apparent activation energy of sticking is only a rough measure of the saddle's energy from the gas. RPBE has no dispersion term, so can put a state that dispersion binds, as it does a large adsorbed molecule, far too high. The methods' agreement is therefore also counted without it."], "members": [{"member": "GaAs, at two bonded surface atoms (bare Ga and bare As)", "r²SCAN+rVV10": -0.53, "HSE06-D3(BJ)": -0.47, "rev-vdW-DF2": -0.38, "RPBE": -0.09, "ωB97M-V": -0.51}, {"member": "InP, at two bonded surface atoms (bare In and bare P)", "r²SCAN+rVV10": -0.56, "HSE06-D3(BJ)": -0.49, "rev-vdW-DF2": -0.42, "RPBE": -0.16, "ωB97M-V": -0.53}], "agreement": {"margin": 0.03, "all methods but RPBE": {"on_each_member's_sign": {"agree": 2, "disagree": 0}, "on_each_pair's_order": {"agree": 0, "disagree": 0, "too_close_to_tell": 1}}, "all methods": {"on_each_member's_sign": {"agree": 2, "disagree": 0}, "on_each_pair's_order": {"agree": 0, "disagree": 0, "too_close_to_tell": 1}}, "HSE06-D3(BJ) against r²SCAN+rVV10": {"on_each_member's_sign": {"agree": 2, "disagree": 0}, "on_each_pair's_order": {"agree": 0, "disagree": 0, "too_close_to_tell": 1}, "mean_difference": 0.065, "mean_absolute_difference_as_percent_of_the_mean_size": 11.9, "mean_absolute_difference_in_changes_between_members_as_percent_of_their_mean_size": 33.3}, "rev-vdW-DF2 against r²SCAN+rVV10": {"on_each_member's_sign": {"agree": 2, "disagree": 0}, "on_each_pair's_order": {"agree": 0, "disagree": 0, "too_close_to_tell": 1}, "mean_difference": 0.145, "mean_absolute_difference_as_percent_of_the_mean_size": 26.6, "mean_absolute_difference_in_changes_between_members_as_percent_of_their_mean_size": 33.3}, "ωB97M-V against r²SCAN+rVV10": {"on_each_member's_sign": {"agree": 2, "disagree": 0}, "on_each_pair's_order": {"agree": 0, "disagree": 0, "too_close_to_tell": 1}, "mean_difference": 0.025, "mean_absolute_difference_as_percent_of_the_mean_size": 4.6, "mean_absolute_difference_in_changes_between_members_as_percent_of_their_mean_size": 33.3}, "RPBE against r²SCAN+rVV10": {"on_each_member's_sign": {"agree": 2, "disagree": 0}, "on_each_pair's_order": {"agree": 0, "disagree": 0, "too_close_to_tell": 1}, "mean_difference": 0.42, "mean_absolute_difference_as_percent_of_the_mean_size": 77.1, "mean_absolute_difference_in_changes_between_members_as_percent_of_their_mean_size": 133.3}}}, {"quantity": "the reaction energy, in eV", "methods_and_checks": ["Plane-wave PAW DFT on slabs in the DFT code, with no zero-point terms. A learned potential proposed the structures, r²SCAN+rVV10 converged them, and any other method is a single point on those. This sort of step missed our check against measurements. Against 3 measured activation energies of hydrides' and HCl's sticking on Si(001) and Ge(001), with zero-point terms added and the lowest of our mechanisms for each, r²SCAN+rVV10 was off by 0.33 eV on average (98% of their mean size), and too low in each. On the same structures the error was 0.26 eV (77%) in HSE06-D3(BJ), 0.21 eV (62%) in rev-vdW-DF2, 0.19 eV (57%) in RPBE. An apparent activation energy of sticking is only a rough measure of the saddle's energy from the gas. RPBE has no dispersion term, so can put a state that dispersion binds, as it does a large adsorbed molecule, far too high. The methods' agreement is therefore also counted without it."], "members": [{"member": "GaAs, at two bonded surface atoms (bare Ga and bare As)", "r²SCAN+rVV10": -0.24, "HSE06-D3(BJ)": -0.14, "rev-vdW-DF2": 0.0, "RPBE": 0.27, "ωB97M-V": -0.19}, {"member": "InP, at two bonded surface atoms (bare In and bare P)", "r²SCAN+rVV10": -0.33, "HSE06-D3(BJ)": -0.25, "rev-vdW-DF2": -0.16, "RPBE": 0.03, "ωB97M-V": -0.3}], "agreement": {"margin": 0.03, "all methods but RPBE": {"on_each_member's_sign": {"agree": 1, "disagree": 0, "too_close_to_tell": 1}, "on_each_pair's_order": {"agree": 1, "disagree": 0}}, "all methods": {"on_each_member's_sign": {"agree": 0, "disagree": 1, "too_close_to_tell": 1}, "on_each_pair's_order": {"agree": 1, "disagree": 0}}, "HSE06-D3(BJ) against r²SCAN+rVV10": {"on_each_member's_sign": {"agree": 2, "disagree": 0}, "on_each_pair's_order": {"agree": 1, "disagree": 0}, "mean_difference": 0.09, "mean_absolute_difference_as_percent_of_the_mean_size": 31.6, "mean_absolute_difference_in_changes_between_members_as_percent_of_their_mean_size": 22.2}, "rev-vdW-DF2 against r²SCAN+rVV10": {"on_each_member's_sign": {"agree": 1, "disagree": 0, "too_close_to_tell": 1}, "on_each_pair's_order": {"agree": 1, "disagree": 0}, "mean_difference": 0.205, "mean_absolute_difference_as_percent_of_the_mean_size": 71.9, "mean_absolute_difference_in_changes_between_members_as_percent_of_their_mean_size": 77.8}, "ωB97M-V against r²SCAN+rVV10": {"on_each_member's_sign": {"agree": 2, "disagree": 0}, "on_each_pair's_order": {"agree": 1, "disagree": 0}, "mean_difference": 0.04, "mean_absolute_difference_as_percent_of_the_mean_size": 14.0, "mean_absolute_difference_in_changes_between_members_as_percent_of_their_mean_size": 22.2}, "RPBE against r²SCAN+rVV10": {"on_each_member's_sign": {"agree": 0, "disagree": 1, "too_close_to_tell": 1}, "on_each_pair's_order": {"agree": 1, "disagree": 0}, "mean_difference": 0.435, "mean_absolute_difference_as_percent_of_the_mean_size": 152.6, "mean_absolute_difference_in_changes_between_members_as_percent_of_their_mean_size": 166.7}}}]}